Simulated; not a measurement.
{"material": "HfIr₃ on GaN(10-10)", "family": "contacts to nitride semiconductors", "design": {"semiconductor": "GaN", "face": "(10-10)", "contact": "HfIr3"}, "name": "HfIr₃ on GaN(10-10)", "semiconductor": "GaN", "semiconductor_face": "(10-10)", "contact": "HfIr3", "contact_structure": "relaxed from COD 1522740", "contact_space_group": "Pm-3m", "spin": "none, so any magnetic order is left out", "terminating_element": null, "segregated_element": null, "method": "Periodic cells of alternating semiconductor and contact, each with two interfaces and its own orientation of the contact, which takes the strain. The learned potential PET-MAD chose each cell's endings and arrangement. Our DFT code then relaxed all but the semiconductor's middle in r²SCAN (PAW, 480 eV). A barrier joins r²SCAN's Fermi level to the bulk's HSE06 band edges through the electrostatic potential in that middle, with spin–orbit coupling in the valence edge. It and the interface energy are means of the cell's two interfaces. The interface energy is against the bulk semiconductor and the strained contact, whose strain energy is the learned potential's, at the chemical potentials given, which are in the middle of any range that is left free, and against the pure element for any added atoms. That with no reservoir has each cell at the potentials that favour it least, of those that the two crystals allow. A relaxation has settled once its forces are under 0.12 eV/Å and the next step promises under 0.03 eV, or once they are under 0.35 eV/Å and two steps have gained under 0.03 eV.", "check_against_measurements": {"summary": "This method failed its comparison with measurements on such contacts. Against published electron barriers of 13 contacts on GaN and AlN, it was 1.16 eV off (root mean square), though studies of n-type and p-type layers differ by more than that among themselves. Within one study, the difference between two contacts was 1.00 eV off, which is worse than the 0.42 eV of predicting none. AlGaN₂, BN, most compounds and interface energies are unchecked. That comparison came before the search was made to favour stoichiometric faces, and a rerun of most of its cases was still worse than predicting none. The calculated gaps of GaN and AlN are 3.15 and 5.61 eV, against a measured 3.43 (Liu et al., MRS Proceedings) and 6.02 (Physical Review B 82, 075208, 2010). So these values are this method's, and aren't known to be a real contact's.", "properties": {}}, "notes": ["with one cell, the barrier is that of the arrangement found, and another search could give a different one", "every interface is clean and at 0 K; the search lets the outer 3 to 4 Å of each crystal mix, which for a reactive metal can take up most or all of the contact, as that may be only 11 Å thick", "the search is short and can miss the lowest arrangement, and the barriers have no image lowering or band bending", "the k-mesh is shifted to leave out the zone's centre, so states at a band's very edge aren't sampled; a negative barrier means that the Fermi level lies in the band, and its size is rough", "VASP supplied the band edges' small steps from the k-mesh to the true extrema, and the spin–orbit shift", "in choosing the cells, any more or less N than a stoichiometric face has was priced at whichever end of the semiconductor's range of chemical potentials favours it least"], "electron_barrier_eV": 1.09, "hole_barrier_eV": 2.07, "hse06_band_gap_eV": 3.15, "interface_energy_J_per_m2": 1.75, "interface_energy_with_no_reservoir_J_per_m2": 2.66, "values_are": "means over the cells", "cells_without_a_result": 0, "barrier_standard_error_eV": 0.62, "barrier_standard_error_is": "from the difference between a cell's two interfaces", "chemical_potentials_against_the_elements_eV": {"Ga": -0.65, "N": -0.65, "Hf": -1.7, "Ir": -0.57}, "cells": [{"contact_face": "(111)", "contact_strains_percent": [-0.9, -6.8], "area_angstrom2": 49.7, "formula": "Ga47Hf13Ir29N47", "electron_barrier_eV": 1.09, "hole_barrier_eV": 2.07, "interface_energy_J_per_m2": 1.75, "rough_electron_barriers_at_the_semiconductors_upper_and_lower_faces_from_the_field_in_its_middle_eV": [1.7, 0.47], "k_mesh": [6, 4, 1], "largest_force_eV_per_angstrom": 0.046, "relaxation_settled": true, "thickest_mixed_layer_angstrom": 1.4, "contact_atoms": 42, "contact_atoms_over_3.6_angstrom_from_the_semiconductors": 23, "structure_from_the_learned_potential": {"lattice_angstrom": [[0.0, 5.194, 0.0], [-9.565, 0.0, 0.0], [-0.655, 0.649, 35.328]], "species": ["Ir", "Ir", "Hf", "Ir", "Hf", "Ir", "Ir", "Ir", "Ga", "Ir", "Hf", "Ir", "Hf", "Hf", "Ga", "N", "N", "Ga", "N", "Ga", "N", "N", "Ga", "N", "Ga", "Ga", "N", "Ga", "N", "N", "N", "N", "Ga", "Ga", "Ga", "Ga", "N", "Ga", "N", "Ga", "N", "Ga", "N", "Ga", "N", "Ga", "N", "Ga", "N", "Ga", "N", "Ga", "N", "Ga", "N", "Ga", "N", "Ga", "N", "Ga", "N", "Ga", "N", "Ga", "N", "Ga", "N", "Ga", "N", "Ga", "N", "Ga", "N", "Ga", "N", "Ga", "N", "Ga", "N", "Ga", "N", "Ga", "N", "N", "N", "Ga", "Ga", "Ga", "N", "Ga", "N", "Ga", "N", "Ga", "N", "N", "N", "Ga", "N", "Ga", "Ga", "Ga", "N", "N", "Ga", "Ga", "Ir", "N", "Hf", "Hf", "Ir", "Ir", "Hf", "Hf", "Ir", "Ir", "Ir", "Ir", "Ir", "Ir", "Hf", "Hf", "Ir", "Ir", "Ir", "Ir", "Ir", "Ir", "Hf", "Hf", "Ir", "Ir", "Ir", "Ir", "Ir", "Ir"], "cartesian_positions_angstrom": [[-8.481, 3.548, -14.06], [-3.826, 3.572, -13.975], [-1.364, 4.918, -13.959], [-6.11, 4.87, -13.958], [-6.178, 2.202, -13.895], [-1.349, 2.289, -13.861], [-3.721, 0.993, -13.233], [-8.586, 0.818, -13.005], [-2.531, 3.529, -11.868], [-7.046, 3.981, -11.76], [-9.409, 3.002, -11.707], [-4.778, 2.821, -11.317], [-4.86, 0.29, -10.58], [-1.541, 0.598, -10.471], [-7.991, 0.659, -10.344], [-1.394, 2.638, -10.133], [-8.068, 2.687, -10.067], [-3.287, 2.596, -9.294], [-3.201, 0.507, -9.264], [-6.287, 2.655, -9.264], [-9.556, 5.258, -9.242], [-6.359, 0.636, -9.196], [-9.519, 3.288, -9.0], [-3.193, 3.198, -7.444], [-6.377, 5.195, -7.39], [-3.203, 5.16, -7.398], [-6.367, 3.243, -7.401], [-9.561, 0.076, -7.248], [-0.004, 3.268, -7.158], [-4.776, 0.624, -6.466], [-1.638, 0.641, -6.445], [-7.94, 0.659, -6.426], [-4.785, 2.58, -6.463], [-1.64, 2.586, -6.415], [-7.922, 2.603, -6.407], [-4.782, -0.001, -4.604], [-4.78, 3.232, -4.63], [-1.603, -0.002, -4.581], [-1.609, 3.24, -4.597], [-7.963, 0.001, -4.575], [-7.959, 3.245, -4.588], [-6.377, 2.599, -3.682], [-6.377, 0.642, -3.682], [-3.188, 2.599, -3.682], [-3.188, 0.642, -3.682], [0.0, 2.599, -3.682], [0.0, 0.642, -3.682], [-3.188, 0.002, -1.841], [-3.188, 3.239, -1.841], [0.0, 0.002, -1.841], [0.0, 3.239, -1.841], [-6.377, 0.002, -1.841], [-6.377, 3.239, -1.841], [-4.783, 2.599, -0.92], [-4.783, 0.642, -0.92], [-1.594, 2.599, -0.92], [-1.594, 0.642, -0.92], [-7.971, 2.599, -0.92], [-7.971, 0.642, -0.92], [-1.594, 0.002, 0.92], [-1.594, 3.239, 0.92], [-7.971, 0.002, 0.92], [-7.971, 3.239, 0.92], [-4.783, 0.002, 0.92], [-4.783, 3.239, 0.92], [-3.188, 2.599, 1.841], [-3.188, 0.642, 1.841], [0.0, 2.599, 1.841], [0.0, 0.642, 1.841], [-6.377, 2.599, 1.841], [-6.377, 0.642, 1.841], [0.0, 0.002, 3.682], [0.0, 3.239, 3.682], [-6.377, 0.002, 3.682], [-6.377, 3.239, 3.682], [-3.188, 0.002, 3.682], [-3.188, 3.239, 3.682], [-1.591, 2.596, 4.582], [-1.594, 0.642, 4.602], [-7.968, 2.6, 4.6], [-7.977, 0.642, 4.609], [-4.785, 2.599, 4.589], [-4.781, 0.643, 4.605], [-1.584, 3.244, 6.405], [-4.785, 3.244, 6.42], [-1.593, 5.195, 6.442], [-4.782, 5.199, 6.449], [-7.987, 5.198, 6.453], [-7.958, 3.24, 6.442], [-3.18, 2.601, 7.297], [-6.388, 0.648, 7.35], [-0.001, 2.607, 7.333], [-3.178, 0.651, 7.373], [-6.357, 2.605, 7.365], [-0.021, 0.65, 7.396], [-3.175, 3.278, 9.076], [-9.544, 3.272, 9.134], [-6.41, 5.208, 9.18], [-6.323, 3.259, 9.222], [-3.148, 5.23, 9.236], [-0.079, 5.235, 9.269], [-7.957, 2.645, 10.072], [-4.852, 0.673, 10.058], [-7.956, 0.691, 10.129], [-1.609, 2.791, 10.132], [-4.682, 2.677, 10.16], [-1.69, 0.553, 11.31], [-7.995, 3.294, 11.898], [-8.494, 0.177, 12.107], [-4.468, 0.356, 12.059], [-3.279, 2.929, 12.362], [-0.555, 3.038, 12.465], [-6.781, 2.967, 13.61], [-1.895, 0.312, 14.078], [-6.661, 0.359, 14.302], [-4.271, 1.669, 14.479], [-9.092, 1.623, 14.485], [-4.305, 4.2, 14.468], [-9.079, 4.216, 14.616], [-1.907, 2.923, 14.654], [-0.354, 2.929, 16.866], [-5.153, 0.334, 16.797], [-0.405, 0.334, 16.744], [-5.194, 2.938, 16.72], [-2.766, 1.606, 16.808], [-7.514, 4.233, 16.796], [-2.774, 4.239, 16.82], [-7.515, 1.651, 16.643], [-8.389, 0.396, 19.032], [-3.639, 2.911, 19.098], [-8.374, 2.963, 19.057], [-3.623, 0.327, 19.132], [-1.211, 4.235, 19.127], [-6.025, 1.642, 19.009], [-1.24, 1.65, 19.078], [-6.002, 4.236, 19.133]]}, "structure_relaxed_in_r2scan": {"lattice_angstrom": [[0.0, 5.194, 0.0], [-9.565, 0.0, 0.0], [-0.69, 0.622, 35.337]], "species": ["Ir", "Ir", "Hf", "Ir", "Hf", "Ir", "Ir", "Ir", "Ga", "Ir", "Hf", "Ir", "Hf", "Hf", "Ga", "N", "N", "Ga", "N", "Ga", "N", "N", "Ga", "N", "Ga", "Ga", "N", "Ga", "N", "N", "N", "N", "Ga", "Ga", "Ga", "Ga", "N", "Ga", "N", "Ga", "N", "Ga", "N", "Ga", "N", "Ga", "N", "Ga", "N", "Ga", "N", "Ga", "N", "Ga", "N", "Ga", "N", "Ga", "N", "Ga", "N", "Ga", "N", "Ga", "N", "Ga", "N", "Ga", "N", "Ga", "N", "Ga", "N", "Ga", "N", "Ga", "N", "Ga", "N", "Ga", "N", "Ga", "N", "N", "N", "Ga", "Ga", "Ga", "N", "Ga", "N", "Ga", "N", "Ga", "N", "N", "N", "Ga", "N", "Ga", "Ga", "Ga", "N", "N", "Ga", "Ga", "Ir", "N", "Hf", "Hf", "Ir", "Ir", "Hf", "Hf", "Ir", "Ir", "Ir", "Ir", "Ir", "Ir", "Hf", "Hf", "Ir", "Ir", "Ir", "Ir", "Ir", "Ir", "Hf", "Hf", "Ir", "Ir", "Ir", "Ir", "Ir", "Ir"], "cartesian_positions_angstrom": [[-8.461, 3.555, -14.042], [-3.821, 3.634, -13.949], [-1.37, 4.932, -13.94], [-6.084, 4.875, -13.924], [-6.152, 2.208, -13.853], [-1.334, 2.295, -13.877], [-3.726, 1.017, -13.134], [-8.604, 0.821, -13.007], [-2.521, 3.335, -11.885], [-7.08, 4.002, -11.754], [-9.399, 2.974, -11.718], [-4.796, 2.909, -11.251], [-4.857, 0.323, -10.591], [-1.548, 0.585, -10.468], [-8.015, 0.678, -10.369], [-1.395, 2.63, -10.123], [-8.062, 2.723, -10.063], [-3.291, 2.616, -9.287], [-3.201, 0.52, -9.261], [-6.288, 2.652, -9.265], [-9.577, 5.273, -9.226], [-6.371, 0.647, -9.192], [-9.523, 3.298, -9.01], [-3.187, 3.208, -7.427], [-6.377, 5.199, -7.4], [-3.204, 5.167, -7.402], [-6.367, 3.247, -7.394], [-9.561, 0.078, -7.252], [-0.002, 3.277, -7.155], [-4.777, 0.633, -6.463], [-1.636, 0.647, -6.441], [-7.942, 0.663, -6.422], [-4.785, 2.588, -6.466], [-1.636, 2.592, -6.416], [-7.922, 2.606, -6.412], [-4.782, 0.0, -4.611], [-4.78, 3.233, -4.625], [-1.603, -0.002, -4.586], [-1.608, 3.24, -4.592], [-7.964, 0.001, -4.582], [-7.959, 3.244, -4.584], [-6.377, 2.599, -3.682], [-6.377, 0.642, -3.682], [-3.188, 2.599, -3.682], [-3.188, 0.642, -3.682], [0.0, 2.599, -3.682], [0.0, 0.642, -3.682], [-3.188, 0.002, -1.841], [-3.188, 3.239, -1.841], [0.0, 0.002, -1.841], [0.0, 3.239, -1.841], [-6.377, 0.002, -1.841], [-6.377, 3.239, -1.841], [-4.783, 2.599, -0.92], [-4.783, 0.642, -0.92], [-1.594, 2.599, -0.92], [-1.594, 0.642, -0.92], [-7.971, 2.599, -0.92], [-7.971, 0.642, -0.92], [-1.594, 0.002, 0.92], [-1.594, 3.239, 0.92], [-7.971, 0.002, 0.92], [-7.971, 3.239, 0.92], [-4.783, 0.002, 0.92], [-4.783, 3.239, 0.92], [-3.188, 2.599, 1.841], [-3.188, 0.642, 1.841], [0.0, 2.599, 1.841], [0.0, 0.642, 1.841], [-6.377, 2.599, 1.841], [-6.377, 0.642, 1.841], [0.0, 0.002, 3.682], [0.0, 3.239, 3.682], [-6.377, 0.002, 3.682], [-6.377, 3.239, 3.682], [-3.188, 0.002, 3.682], [-3.188, 3.239, 3.682], [-1.592, 2.595, 4.588], [-1.594, 0.642, 4.592], [-7.968, 2.598, 4.608], [-7.976, 0.641, 4.603], [-4.785, 2.596, 4.595], [-4.781, 0.641, 4.598], [-1.586, 3.245, 6.4], [-4.785, 3.243, 6.415], [-1.596, 5.195, 6.442], [-4.782, 5.195, 6.453], [-7.987, 5.196, 6.459], [-7.956, 3.24, 6.44], [-3.181, 2.6, 7.306], [-6.386, 0.647, 7.347], [-0.005, 2.604, 7.334], [-3.18, 0.65, 7.365], [-6.353, 2.601, 7.369], [-0.022, 0.649, 7.384], [-3.177, 3.28, 9.08], [-9.55, 3.273, 9.126], [-6.406, 5.203, 9.188], [-6.317, 3.258, 9.214], [-3.134, 5.228, 9.24], [-0.108, 5.234, 9.268], [-7.959, 2.633, 10.034], [-4.845, 0.68, 10.067], [-7.969, 0.682, 10.11], [-1.61, 2.768, 10.137], [-4.675, 2.676, 10.178], [-1.694, 0.542, 11.303], [-7.984, 3.298, 11.845], [-8.538, 0.163, 12.073], [-4.439, 0.344, 12.063], [-3.241, 2.978, 12.372], [-0.575, 3.086, 12.468], [-6.817, 2.951, 13.519], [-1.885, 0.278, 14.08], [-6.652, 0.337, 14.288], [-4.284, 1.673, 14.464], [-9.083, 1.622, 14.481], [-4.324, 4.183, 14.487], [-9.051, 4.193, 14.627], [-1.902, 2.9, 14.668], [-0.345, 2.923, 16.904], [-5.156, 0.319, 16.785], [-0.394, 0.329, 16.738], [-5.177, 2.921, 16.761], [-2.758, 1.601, 16.81], [-7.51, 4.206, 16.77], [-2.774, 4.222, 16.807], [-7.522, 1.625, 16.652], [-8.388, 0.364, 19.058], [-3.641, 2.904, 19.144], [-8.377, 2.928, 19.091], [-3.64, 0.319, 19.119], [-1.218, 4.226, 19.138], [-6.03, 1.616, 18.995], [-1.244, 1.64, 19.09], [-5.995, 4.22, 19.152]]}}], "notes_on_the_results": {"notes": ["the search could add or remove atoms at the chemical potentials given, as if from a reservoir, and the interface energy includes what that gained; had the two crystals been their only source, with pure elements left over, the same cells would give 2.66 J/m², or less if those elements reacted in turn"]}, "run_times": ["structure search with the learned potential PET-MAD (136 atoms): 531 s on 16 vCPUs (Intel Xeon).", "r²SCAN relaxation in our DFT code (136 atoms): 411 s on 16 vCPUs (AMD EPYC).", "r²SCAN single point in our DFT code (136 atoms): 774 s on 16 vCPUs (AMD EPYC)."]}